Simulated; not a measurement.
{"formula": "AgC2N2H4S", "space_group": "P-1", "property": "large polarons", "method": {"name": "r²SCAN+rVV10, by Fröhlich's model and Feynman's solution of it, from the band masses, the Born charges and the vibrations at Γ, with the response to a field in r²SCAN", "program": "dft", "known_error": "In our tests on six simple semiconductors and halides, the electrons' coupling lay within 20% of the value that follows from measurements in five (listed by Devreese, arXiv:cond-mat/0004497) and was half of it in CuCl (whose measured phonon we took from memory), and holes, edges of d or f bands and compounds of Pb, Bi or Po weren't tested."}, "notes": ["Masses are in electron masses, at the polar phonons' energy from each band edge, and α is the Fröhlich coupling. The model leaves out short-range forces, which can trap a carrier whatever its α.", "Here k is in the reciprocal vectors of the cell that is given.", "The remaining notes are on the crystal's structure and ground state.", "r²SCAN+rVV10 puts Cu's and Ag's filled d levels too high, so such a compound's gap is typically 0.6 to 1.1 eV too narrow, and can close."], "caution": "The crystal's structure or ground state is in some doubt; see the notes after the results.", "structure": {"cell": {"a": 5.885, "b": 6.172, "c": 7.075, "alpha": 65.88, "beta": 78.5, "gamma": 83.37}, "sites": [["Ag", "2i", 0.0638, 0.2231, 0.1071], ["C", "2i", 0.3815, 0.0128, 0.5626], ["C", "2i", 0.3901, 0.7207, 0.1207], ["N", "2i", 0.2638, 0.7861, 0.6732], ["N", "2i", 0.4197, 0.2763, 0.9702], ["H", "2i", 0.2324, 0.7261, 0.5663], ["H", "2i", 0.2702, 0.1403, 0.4569], ["H", "2i", 0.3692, 0.6609, 0.7639], ["H", "2i", 0.4001, 0.0816, 0.6785], ["S", "2i", 0.1247, 0.7085, 0.2472]], "relaxed_in": "r²SCAN+rVV10", "starting_structure": "a measured one from the Crystallography Open Database"}, "values": {"electron_frohlich_coupling": 3.9, "electron_polaron_binding_meV": 70, "electron_polaron_mass_m_e": 2.7, "hole_frohlich_coupling": 4.61, "hole_polaron_binding_meV": 85, "hole_polaron_mass_m_e": 5.4, "mean_longitudinal_polar_phonon_meV": 17}, "ground_state": {"method": "r²SCAN+rVV10", "program": "dft", "energy_above_hull_meV_per_atom": 173, "magnetic_order": "none"}, "notes_on_the_results": {"notes": ["ε∞ is 3.51 and ε₀ is 5.83, and 1/ε∞ − 1/ε₀, as a mean over directions, is 0.113. The longitudinal polar modes that screen most lie between 8 and 55 meV. One mean stands for them only roughly.", "Electrons, at a point near k = (0.15, 0.28, 0.03): the conductivity mass is 1.0, and α uses ⟨√m⟩² = 1.2. Summed over the polar modes, α is 3.90, and with a mean phonon of 17 meV the length √(ħ/2mω) is 13.9 Å. The polaron is bound by 69.8 meV, and its mass is 2.7. By direction and band, the masses run from about 0.64 to 3.0 or more, so one mass stands for them only roughly. At 0.31 Å⁻¹ from this edge the band is still within 0.02 eV of it, where even the heaviest fitted mass would put it 0.12 eV away. So the band is flatter along that way than the model takes it to be, or has another valley there, and these carriers' values are rough.", "Holes, at a point near k = (−0.45, 0.46, 0.07): the conductivity mass is 1.3, and α uses ⟨√m⟩² = 1.6. Summed over the polar modes, α is 4.61, and with a mean phonon of 17 meV the length √(ħ/2mω) is 11.7 Å. The polaron is bound by 84.5 meV, and its mass is 5.4. With the band's anisotropy, the coupling adds to the polaron's mass, to first order, as α = 5.39 would in a round band. By direction and band, the masses run from about 0.72 to 8.7 or more, so one mass stands for them only roughly. Another valley at the zone-boundary point k = (0, 0.5, 0), 0.07 eV further from the gap, is left out.", "Each band within 0.12 eV of an edge is calculated out to 0.4 Å⁻¹ from it, and interpolated smoothly between the calculated directions. The conductivity mass is from the carriers' mean squared speed in those bands, by Boltzmann's weights. Their kT is set to two fifths of the phonons' energy, so that a parabolic band's current would be carried at that energy.", "For the coupling and the range of masses, a band is taken as a parabola in each direction, which understates α and the polaron's mass where it flattens further out. Where it doesn't reach the phonons' energy, the parabola is fitted where it comes nearest to that, and is rough. In the coupling, a split-off band counts by its Boltzmann factor at 300 K, or is left out if it's over 0.04 eV away and flat in some direction. A polaron's mass is the conductivity mass times the factor that Feynman's whole solution gives for the ellipsoid that best fits its band.", "The remaining notes are on the crystal's structure and ground state.", "Its volume ends 6% smaller than in the measured structure from which it began.", "The crystal's strongest bonds, judged by their lengths, formed layers before its relaxation, and now form a three-dimensional network."]}, "run_times": {"this_property": ["r²SCAN+rVV10 finite-difference Γ-point phonons with their ground state (20 atoms, 48 k-points): 1.8 min on 16 vCPUs (AMD EPYC).", "r²SCAN DFPT permittivity and Born charges with their ground state (20 atoms, 48 k-points, further k-points of its own for the field's response): 14 s on 16 vCPUs (AMD EPYC).", "r²SCAN+rVV10 single point with band energies, 7 runs (20 atoms, 48 k-points): from 4 s (bands at 1 k-point) to 13 s (bands at 393 k-points) on 16 vCPUs (AMD EPYC), summing to 53 s.", "Together these used 47 vCPU-minutes."]}}